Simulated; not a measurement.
{"conductor": "Ir (fcc)", "boundary": "Σ3 (112)[1-10] symmetric tilt boundary", "disorientation_deg": 60.0, "guest": "Mo", "series": ["The resistance that guests add to the Σ3 (112)[1-10] symmetric tilt boundary of Ir (fcc)", "The resistance that Mo adds to conductors' grain boundaries"], "method": "Landauer transmission at zero bias between two semi-infinite perfect crystals, from plane-wave PAW DFT in our DFT code, in r²SCAN, PBEsol, LAK (the meta-GGA of Lebeda, Aschebrock and Kümmel) and PBEsol+SOC (with spin–orbit coupling), all on one structure. The junction's potential comes from a slab of 62 atoms, with about 15 Å or more of each crystal, k-points that span 38 Å or more, a Gaussian smearing of 0.1 eV and no search for lower electronic states. Each crystal's potential comes from a bulk run of its own. The plane waves fade out smoothly around 570 eV in r²SCAN, 330 eV in PBEsol, 570 eV in LAK and 330 eV in PBEsol+SOC. The conductance per area, G, is averaged over the electrons' energies at 300 K, with the atoms at rest, and is summed over 1,106 inequivalent k-points in r²SCAN, which the program refined. With G₁ and G₂ the perfect crystals' ballistic conductances, the specific resistance is 1/G − (1/G₁ + 1/G₂)/2, a formula that takes the arriving electrons' directions to be randomised. 1 fΩ m² is 10⁻¹⁵ Ω m². Those sizes and methods are of the cell with 5.52 guests per nm². The clean boundary has the same cutoffs, in its own repeat.", "structure_found_by": "The clean boundary is flat, ordered and at 0 K. 2,336 trials on interatomic potentials, ranked by the learned potential PET-MAD, proposed its forms. r²SCAN relaxed the best in a periodic bicrystal, whose boundaries are about 13 Å apart, and this is the lowest that ended soundly, or the simplest that ties with it. It was then set between two perfect crystals at r²SCAN's lattice, which were held at the offset of that bicrystal's grains, and r²SCAN relaxed the 19 Å between them again, in a slab with about 7 Å or more of each. At 1.38 guests per nm², a learned potential proposed the guest's sites, r²SCAN relaxed 6 of them, and the lowest sound one was taken. Each denser cell starts from that site in a smaller repeat, with no new search, so it needn't be the lowest form at its coverage, and whether it would form wasn't calculated. Every cell was relaxed as a bicrystal with guests at one of its two boundaries, whose grains could part and slide, and then between perfect crystals as the clean one was. The guests are an ordered array, and not a random one. The dilute guest had no moment over 0.1 μB, so no cell has spin.", "tests": "On 15 ordered grain boundaries in 11 conductors, 25 Å of each crystal in the slab changed the resistance by at most 0.5%. Relaxing a region about 10 Å thicker around each of those boundaries changed its resistance by at most 2%. As a second code, SIESTA with TBtrans repeated 200 of our smaller ordered boundaries in PBEsol, on the same structures and by the same formula. Of those, 95 had a guest, and 183 were drawn at random. It gave no result on 2 more. Our DFT code's whole resistance differed from SIESTA's by a median 1.3%, and by at most 20%. In seven null tests, in which the guest was the host's own atom in a shaken supercell, the resistance came within 1.5% of the clean boundary's, and our margin for a real change is twice that. Without the refined run, what the guests add in the main method moved by a median 0.2% of the clean boundary's resistance, and by at most 3%, in 51 cells of 19 cases. A null test at copper's coherent twin was then 3.6% off, so without that run the margin is 7% at a boundary that reflects under a tenth.", "lab_check": "We found no usable measurement of what a known amount of an impurity adds to a boundary's resistance. On elemental metals' clean boundaries this method missed its lab check, as in earlier studies, since real polycrystals resisted up to several times as much.", "the_dilute_site": {"about": "In r²SCAN, PBEsol and RPBE, on r²SCAN's structures, scaled to each method's lattice, at a fixed length and at 0 K. A negative energy favours the boundary over the guest's lowest site in the bulk. In 20 tests, twice the area moved such an energy by about 0.04 eV on average (3 to 6% of the mean size), and by 0.2 eV at most. The lab check above isn't of these energies.", "sort": "in place of Ir", "distance_from_the_boundary's_plane_A": 4.36, "segregation_energy_eV": {"r²SCAN": -0.05, "PBEsol": -0.06, "RPBE": -0.05}}, "by_coverage": [{"guests_per_nm2": 1.38, "guests'_spacing_along_their_rows_and_between_those_A": [8.6, 8.4], "doubts": ["Some of these results are doubtful; see the notes after them."], "results": {"r²SCAN": {"specific_resistance_fOhm_m2": 0.614, "conductance_per_fOhm_m2": 0.8971, "perfect_crystal's_ballistic_conductance_per_fOhm_m2": 2.0, "percent_of_channels_reflected": 55.0, "program's_estimate_of_the_k_sum's_error_in_the_conductance_percent": 0.8}, "PBEsol": {"specific_resistance_fOhm_m2": 0.601, "conductance_per_fOhm_m2": 0.911, "perfect_crystal's_ballistic_conductance_per_fOhm_m2": 2.01, "percent_of_channels_reflected": 54.7, "program's_estimate_of_the_k_sum's_error_in_the_conductance_percent": 0.9}, "LAK": {"specific_resistance_fOhm_m2": 0.642, "conductance_per_fOhm_m2": 0.8687, "perfect_crystal's_ballistic_conductance_per_fOhm_m2": 1.96, "percent_of_channels_reflected": 55.7, "program's_estimate_of_the_k_sum's_error_in_the_conductance_percent": 0.8}, "PBEsol+SOC": {"specific_resistance_fOhm_m2": 0.65, "conductance_per_fOhm_m2": 0.8505, "perfect_crystal's_ballistic_conductance_per_fOhm_m2": 1.9, "percent_of_channels_reflected": 55.3, "program's_estimate_of_the_k_sum's_error_in_the_conductance_percent": 0.9}}, "clean_boundary's_specific_resistance_fOhm_m2": {"r²SCAN": 0.575, "PBEsol": 0.563, "LAK": 0.603, "PBEsol+SOC": 0.602}, "added_resistance_fOhm_m2": {"r²SCAN": 0.039, "PBEsol": 0.038, "LAK": 0.038, "PBEsol+SOC": 0.048}, "added_as_percent_of_the_clean": {"r²SCAN": 7, "PBEsol": 7, "LAK": 6, "PBEsol+SOC": 8}, "agreement": "All 4 methods with a value have it raise the resistance, by 6% to 8%.", "in_r²SCAN": {"guest's_neighbours_within_1.25_times_its_shortest_bonds_A": {"Ir": [2.67, 2.67, 2.68, 2.7, 2.7, 2.72, 2.72, 2.73, 2.73, 2.74, 2.74, 2.75]}, "widening_over_the_clean_boundary_A": 0.0, "grains'_slide_from_the_start_A": 0.01, "largest_change_in_a_distance_under_3.5_A_from_the_start_A": 0.01, "guest's_Bader_charge_e": 1.23}, "notes_on_the_results": {"doubts": ["In r²SCAN and PBEsol and LAK and PBEsol+SOC this cell or the clean one lacks the second, refined self-consistent run, so their difference is less sure."]}}, {"guests_per_nm2": 2.76, "guests'_spacing_along_their_rows_and_between_those_A": [5.4, 6.7], "doubts": ["Some of these results are doubtful; see the notes after them."], "results": {"r²SCAN": {"specific_resistance_fOhm_m2": 0.671, "conductance_per_fOhm_m2": 0.854, "perfect_crystal's_ballistic_conductance_per_fOhm_m2": 2.0, "percent_of_channels_reflected": 57.3, "program's_estimate_of_the_k_sum's_error_in_the_conductance_percent": 0.8}, "PBEsol": {"specific_resistance_fOhm_m2": 0.657, "conductance_per_fOhm_m2": 0.8664, "perfect_crystal's_ballistic_conductance_per_fOhm_m2": 2.01, "percent_of_channels_reflected": 56.9, "program's_estimate_of_the_k_sum's_error_in_the_conductance_percent": 0.8}, "LAK": {"specific_resistance_fOhm_m2": 0.702, "conductance_per_fOhm_m2": 0.8263, "perfect_crystal's_ballistic_conductance_per_fOhm_m2": 1.97, "percent_of_channels_reflected": 58.0, "program's_estimate_of_the_k_sum's_error_in_the_conductance_percent": 0.8}, "PBEsol+SOC": {"specific_resistance_fOhm_m2": 0.714, "conductance_per_fOhm_m2": 0.8064, "perfect_crystal's_ballistic_conductance_per_fOhm_m2": 1.9, "percent_of_channels_reflected": 57.5, "program's_estimate_of_the_k_sum's_error_in_the_conductance_percent": 0.9}}, "clean_boundary's_specific_resistance_fOhm_m2": {"r²SCAN": 0.575, "PBEsol": 0.563, "LAK": 0.603, "PBEsol+SOC": 0.602}, "added_resistance_fOhm_m2": {"r²SCAN": 0.096, "PBEsol": 0.094, "LAK": 0.099, "PBEsol+SOC": 0.112}, "added_as_percent_of_the_clean": {"r²SCAN": 17, "PBEsol": 17, "LAK": 16, "PBEsol+SOC": 19}, "agreement": "All 4 methods with a value have it raise the resistance, by 16% to 19%.", "in_r²SCAN": {"guest's_neighbours_within_1.25_times_its_shortest_bonds_A": {"Ir": [2.66, 2.67, 2.67, 2.72, 2.72, 2.72, 2.72, 2.73, 2.73, 2.73, 2.74, 2.74]}, "widening_over_the_clean_boundary_A": 0.01, "grains'_slide_from_the_start_A": 0.03, "largest_change_in_a_distance_under_3.5_A_from_the_start_A": 0.06, "guest's_Bader_charge_e": 1.23}, "notes_on_the_results": {"doubts": ["In r²SCAN and PBEsol and LAK and PBEsol+SOC this cell or the clean one lacks the second, refined self-consistent run, so their difference is less sure.", "In the transmission's longer slab r²SCAN leaves a force of 0.13 eV/Å on a relaxed atom."]}}, {"guests_per_nm2": 5.52, "guests'_spacing_along_their_rows_and_between_those_A": [2.7, 6.7], "doubts": ["Some of these results are doubtful; see the notes after them."], "results": {"r²SCAN": {"specific_resistance_fOhm_m2": 0.725, "conductance_per_fOhm_m2": 0.816, "perfect_crystal's_ballistic_conductance_per_fOhm_m2": 2.0, "percent_of_channels_reflected": 59.2, "program's_estimate_of_the_k_sum's_error_in_the_conductance_percent": 0.8}, "PBEsol": {"specific_resistance_fOhm_m2": 0.714, "conductance_per_fOhm_m2": 0.8259, "perfect_crystal's_ballistic_conductance_per_fOhm_m2": 2.01, "percent_of_channels_reflected": 58.9, "program's_estimate_of_the_k_sum's_error_in_the_conductance_percent": 0.7}, "LAK": {"specific_resistance_fOhm_m2": 0.753, "conductance_per_fOhm_m2": 0.7928, "perfect_crystal's_ballistic_conductance_per_fOhm_m2": 1.97, "percent_of_channels_reflected": 59.7, "program's_estimate_of_the_k_sum's_error_in_the_conductance_percent": 0.8}, "PBEsol+SOC": {"specific_resistance_fOhm_m2": 0.794, "conductance_per_fOhm_m2": 0.7579, "perfect_crystal's_ballistic_conductance_per_fOhm_m2": 1.9, "percent_of_channels_reflected": 60.2, "program's_estimate_of_the_k_sum's_error_in_the_conductance_percent": 0.9}}, "clean_boundary's_specific_resistance_fOhm_m2": {"r²SCAN": 0.575, "PBEsol": 0.563, "LAK": 0.603, "PBEsol+SOC": 0.602}, "added_resistance_fOhm_m2": {"r²SCAN": 0.15, "PBEsol": 0.151, "LAK": 0.15, "PBEsol+SOC": 0.193}, "added_as_percent_of_the_clean": {"r²SCAN": 26, "PBEsol": 27, "LAK": 25, "PBEsol+SOC": 32}, "agreement": "All 4 methods with a value have it raise the resistance, by 25% to 32%.", "in_r²SCAN": {"guest's_neighbours_within_1.25_times_its_shortest_bonds_A": {"Ir": [2.66, 2.68, 2.68, 2.72, 2.72, 2.72, 2.72, 2.73, 2.74, 2.74], "Mo": [2.72, 2.72]}, "widening_over_the_clean_boundary_A": 0.04, "grains'_slide_from_the_start_A": 0.06, "largest_change_in_a_distance_under_3.5_A_from_the_start_A": 0.06, "guest's_Bader_charge_e": 1.07}, "notes_on_the_results": {"doubts": ["In r²SCAN and PBEsol and LAK and PBEsol+SOC this cell or the clean one lacks the second, refined self-consistent run, so their difference is less sure.", "In the transmission's longer slab r²SCAN leaves a force of 0.14 eV/Å on a relaxed atom."]}}], "the_boundary": {"about": "In r²SCAN, for the clean boundary in the periodic bicrystal. A bond joins atoms within 3.28 Å. An atom is disturbed if its neighbours lie, as a root mean square, over a tenth of the shortest bond from their places in either grain.", "lattice_constants_A": [3.845, 3.845, 3.845], "energy_J_m2": 0.97, "excess_volume_A3_per_A2": 0.23, "repeat's_area_A2": 18.1, "the_boundary's_plane_is": "a glide plane", "disturbed_atoms_per_nm2": 33.1, "net_bonds_missing_per_nm2": 22.1, "shortest_distances_A": {"bicrystal": {"Ir–Ir": 2.62}, "bulk": {"Ir–Ir": 2.72}}}, "structure_at_5.52_guests_per_nm2": {"guest's_place_among_the_atoms_between_counted_from_0": 6, "repeat_in_the_plane_A": [[2.7188, 0.0, 0.0], [0.0, 6.6597, 0.0]], "lower_crystal": {"fills_the_heights_below_A": 3.265, "vectors_A": [[-2.7188, 0.0, 0.0], [0.0, -6.6597, 0.0], [1.3594, -2.2199, 0.7849]], "atoms_A": [["Ir", 0.678, 6.123, 6.012]]}, "atoms_between_A": [["Ir", 2.037, 6.123, 3.638], ["Ir", 0.678, 3.901, 4.444], ["Ir", 2.037, 1.658, 5.233], ["Ir", 0.678, 6.121, 6.048], ["Ir", 2.037, 3.933, 6.792], ["Ir", 0.678, 1.664, 7.597], ["Mo", 2.037, 6.114, 8.426], ["Ir", 0.678, 3.903, 9.111], ["Ir", 2.037, 1.624, 9.968], ["Ir", 0.678, 6.133, 10.784], ["Ir", 2.037, 3.893, 11.447], ["Ir", 0.678, 1.723, 12.273], ["Ir", 0.678, 4.994, 13.376], ["Ir", 2.037, 0.511, 14.169], ["Ir", 0.678, 2.744, 14.849], ["Ir", 2.037, 4.953, 15.669], ["Ir", 0.678, 0.52, 16.499], ["Ir", 2.037, 2.736, 17.226], ["Ir", 0.678, 4.947, 18.038], ["Ir", 2.037, 0.501, 18.827], ["Ir", 0.678, 2.728, 19.581], ["Ir", 2.037, 4.945, 20.392], ["Ir", 0.678, 0.507, 21.177], ["Ir", 2.037, 2.725, 21.943]], "upper_crystal": {"fills_the_heights_above_A": 22.347, "vectors_A": [[2.7188, 0.0, 0.0], [0.0, 6.6597, 0.0], [-1.3594, 2.2199, 0.7849]], "atoms_A": [["Ir", 2.037, 0.508, 18.816]]}}, "run_times": ["r²SCAN relaxation between two leads, in our DFT code, 2 runs (42 atoms): 56 to 185 s each on 16 vCPUs (AMD EPYC, Intel Xeon 6975P-C).", "r²SCAN relaxation of a bicrystal and its third vector, in our DFT code, 2 runs (128 atoms): 101 to 308 s each on 32 vCPUs (AMD EPYC 9755).", "r²SCAN relaxation between two leads, in our DFT code, 2 runs (84 to 168 atoms): 228 to 1,107 s each on 32 vCPUs (AMD EPYC 9755, Intel Xeon).", "r²SCAN transmission in our DFT code (248 atoms): 396 s on one H100.", "PBEsol transmission in our DFT code (248 atoms): 280 s on one H100.", "LAK transmission in our DFT code (248 atoms): 454 s on one H100.", "PBEsol+SOC transmission in our DFT code, 2 runs (124 to 248 atoms): 497 to 1,507 s each on one H100.", "r²SCAN transmission in our DFT code, 2 runs (62 atoms): 892 to 1,619 s each on 16 vCPUs (Intel Xeon, Intel Xeon Platinum 8488C).", "PBEsol transmission in our DFT code, 2 runs (62 atoms): 503 to 1,262 s each on 16 vCPUs (Intel Xeon, Intel Xeon 6975P-C).", "LAK transmission in our DFT code, 2 runs (62 atoms): 877 to 1,493 s each on 16 vCPUs (Intel Xeon 6975P-C, Intel Xeon Platinum 8488C).", "PBEsol+SOC transmission in our DFT code, 2 runs (62 atoms): 1,005 to 3,031 s each on 32 vCPUs (AMD EPYC, AMD EPYC 9755).", "r²SCAN relaxation of a bicrystal and its third vector, in our DFT code, 4 runs (32 to 64 atoms): 42 to 235 s each on 16 vCPUs (AMD EPYC, Intel Xeon 6975P-C, Intel Xeon Platinum 8259CL).", "r²SCAN transmission in our DFT code (124 atoms): 2,568 s on 32 vCPUs (AMD EPYC 9755).", "PBEsol transmission in our DFT code (124 atoms): 1,025 s on 32 vCPUs (AMD EPYC).", "LAK transmission in our DFT code (124 atoms): 1,541 s on 32 vCPUs (AMD EPYC)."]}